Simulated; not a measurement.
{"formula": "PdPtAg14", "space_group": "Amm2", "property": "relaxed structure and formation energy", "method": {"name": "r²SCAN", "program": "dft", "known_error": "On alloys and other crystals with few anions or none in our tests, it missed measured formation enthalpies by 0.05 eV per atom and volumes by 1.5% on average. Its competing phases and elements may have used any of our builds. Put on one zero, their energies agreed within 0.13 meV per atom in nine of ten, but about one magnetic run in fifty ended in another state."}, "notes": ["A learned potential took the relaxation's first steps, and DFT finished it. No distortion of lower symmetry was looked for, except any that an order of spins or orbitals brings, so the crystal may be unstable against one.", "The values with spin–orbit coupling rest on a further run, with no atom moved. All the others leave it out.", "The hull is built from a list of measured and predicted phases of these elements, in the same method. Most of those were relaxed by a learned potential and then loosely by DFT, which in a few left the potential's cell as it was.", "In our tests the cohesive energies of 22 transition metals missed by 0.4 eV per atom on average, and a compound carries its elements' errors in proportion.", "The states at the Fermi level are averaged over about 0.1 eV.", "A label such as Ag1 counts that element's sites, in the structure's order.", "The formation energy is relative to fcc Pd (ferromagnetic in r²SCAN, unlike the real metal; the moments lower that metal by about 10 meV per Pd atom), fcc Pt and fcc Ag.", "Our list of phases has no other structure of this formula, so none was compared."], "structure": {"cell": {"a": 9.412, "b": 5.789, "c": 9.956}, "sites": [["Pd", "2a", 0, 0, 0], ["Pt", "2a", 0, 0, 0.5001], ["Ag", "2b", 0.5, 0, 0.1645], ["Ag", "2b", 0.5, 0, 0.6644], ["Ag", "4c", 0.2484, 0, 0.3329], ["Ag", "4c", 0.2495, 0, 0.833], ["Ag", "4d", 0, 0.2495, 0.7508], ["Ag", "4e", 0.5, 0.2499, 0.4147], ["Ag", "8f", 0.2461, 0.2501, 0.5816]], "relaxed_in": "r²SCAN", "before_relaxation": {"source": "a calculated one from the Alexandria database", "space_group": "Amm2", "cell": {"a": 9.597, "b": 5.898, "c": 9.931}, "sites": [["Pd", "2a", 0, 0, 0], ["Pt", "2a", 0, 0, 0.4999], ["Ag", "2b", 0.5, 0, 0.1588], ["Ag", "2b", 0.5, 0, 0.6586], ["Ag", "4c", 0.2478, 0, 0.3296], ["Ag", "4c", 0.2491, 0, 0.8296], ["Ag", "4d", 0, 0.2495, 0.7505], ["Ag", "4e", 0.5, 0.2498, 0.4089], ["Ag", "8f", 0.2452, 0.2498, 0.5779]]}}, "values": {"formation_energy_eV_per_atom": -0.02, "energy_above_hull_meV_per_atom": 13, "cohesive_energy_eV_per_atom": 3.14, "band_gap_eV": 0.0, "states_at_fermi_level_per_eV_per_atom": 0.3, "unenhanced_sommerfeld_coefficient_mJ_per_K2_per_mol_of_atoms": 0.7, "density_g_per_cm3": 11.09, "volume_Å3_per_atom": 16.95, "magnetic_order": "none", "formation_energy_with_spin_orbit_eV_per_atom": -0.016, "band_gap_with_spin_orbit_eV": 0.0, "states_at_fermi_level_with_spin_orbit_per_eV_per_atom": 0.3, "dimensions_of_bonding": 3, "is_polar": true, "nearest_neighbours_Å": {"Pd–Ag": 2.85, "Pt–Ag": 2.85, "Ag–Ag": 2.86}, "neighbours": {"Pd": "10 Ag at 2.85 to 2.89 Å and 2 Pt at 2.89 Å [anticuboctahedron]", "Pt": "10 Ag (4 at 2.85, 2 at 2.87 and 4 at 2.88 Å) and 2 Pd at 2.89 Å [anticuboctahedron]", "Ag1, Ag2 and Ag6": "12 Ag at 2.88 to 2.91 Å [anticuboctahedron]", "Ag3": "11 Ag (4 at 2.87, 6 at 2.89 and 1 at 2.90 Å) and 1 Pt at 2.87 Å [cuboctahedron]", "Ag4": "11 Ag (2 at 2.87, 4 at 2.88 and 5 at 2.89 Å) and 1 Pd at 2.88 Å [cuboctahedron]", "Ag5": "8 Ag at 2.86 to 2.90 Å, 2 Pd at 2.87 and 2.89 Å and 2 Pt at 2.88 Å [anticuboctahedron]", "Ag7": "1 Pd at 2.85 Å, 1 Pt at 2.85 Å and 10 Ag at 2.86 to 2.91 Å [cuboctahedron]"}, "lowest_mixture_of_other_formulas": [{"formula": "PdAg7", "space_group": "Fm-3m", "share_of_atoms": 0.5, "formation_energy_eV_per_atom": -0.039, "structure_is_from": "Alexandria"}, {"formula": "PtAg7", "space_group": "Fm-3m", "share_of_atoms": 0.5, "formation_energy_eV_per_atom": -0.026, "structure_is_from": "Alexandria"}], "energy_above_that_mixture_meV_per_atom": 13}, "notes_on_the_results": {"notes": ["No lower state came from starting with parallel spins."]}, "run_times": {"relaxation_and_ground_state": ["The learned potential PET-MAD, first guess at the structure, which DFT may not use (16 atoms): 11 s on 4 vCPUs (AMD EPYC).", "r²SCAN single point, 2 runs (16 atoms): 35 s (120 k-points, light settings) and 45 s (32 k-points, spin-polarised) on 4 vCPUs (Intel Xeon).", "r²SCAN single point, 3 runs (16 atoms): from 27 s (120 k-points, spin-polarised, light settings) to 67 s (864 k-points) on 16 vCPUs (Intel Xeon), summing to 2.0 min.", "r²SCAN relaxation, 2 runs (16 atoms, 5 steps): 31 s (144 k-points) and 95 s (864 k-points) on 16 vCPUs (Intel Xeon).", "r²SCAN single point with band energies (16 atoms, 180 k-points, bands at 154 k-points): 46 s on 16 vCPUs (AMD EPYC).", "r²SCAN single point with density of states (16 atoms, 75 k-points, 600-point k-mesh for the density of states): 23 s on 16 vCPUs (Intel Xeon).", "r²SCAN+SOC single point with density of states (16 atoms, 75 k-points, 600-point k-mesh for the density of states): 3.2 min on 16 vCPUs (Intel Xeon).", "Together these used 2.4 vCPU-hours."]}}